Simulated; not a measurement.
{"series": "SiH2Cl2* → SiHCl2* + H* on CoSi₂(111)", "what_changes": "the layer that covers the face", "about": "These values are gathered from the members' own records, and the series may have further members that aren't given here. A pair of members is compared in the methods that have both. The methods disagree on it if two put it in opposite orders, each by more than any stated margin, and it's otherwise too close to tell if one is within that margin. Signs are counted likewise. A percentage is null where the mean size is within the margin. Agreement between methods doesn't show that they're right.", "quantities": [{"quantity": "the top above the free molecule, in eV", "methods_and_checks": ["Plane-wave PAW DFT. rev-vdW-DF2 made the structures and vibrations, from starts that learned potentials proposed, and r²SCAN+rVV10, optB88-vdW and RPBE are single points on those structures. optB88-vdW is close kin to rev-vdW-DF2, so their agreement shows little. RPBE has no dispersion, so it binds large fragments too weakly, to the slab and to each other. A star marks what is adsorbed. Energies are electronic, with no zero-point energy unless they say so. PET-MAD ran with D3 dispersion. A covered cell keeps its whole layer, and no barrier to getting through that is counted. Against 15 barriers of small molecules on Ru, Rh, Ir and NiAl, derived from measurements (three are those of functionals that match molecular beams, one of them RPBE), the mean absolute error was 0.41 eV (46% of the mean size) in rev-vdW-DF2, 0.50 (55%) in r²SCAN+rVV10, 0.35 (39%) in optB88-vdW and 0.16 (18%) in RPBE. On average rev-vdW-DF2 put the 7 from the gas 0.56 eV (77%) too low, the 5 splittings on the surface 0.29 eV (31%) too low and the 3 recombinations 0.28 eV (22%) too high. In rev-vdW-DF2, 29 differences between them of over 0.2 eV (0.87 on average) were 58% off, and 86% had the right sign. So rev-vdW-DF2 missed our pass mark (0.2 eV and 25%, with differences under 50% off and 85% right in sign). RPBE met it. Trends between faces are barely tested. No measured case had a halogen, a precursor or a large ligand, or was on Mo or a silicide. That check is of clean faces. Among spectators only two values were checked, water's binding among O on Ru and CO's barrier to burning among O on Rh (with 0.44 of a layer, against the measured 0.5), and the mean absolute error was 0.18 eV (20% of the mean size) in rev-vdW-DF2, 0.33 (37%) in r²SCAN+rVV10, 0.18 (21%) in optB88-vdW and 0.27 (30%) in RPBE. These are too few for a pass."], "members": [{"member": "none", "note": "The saddle's mode hardly changes the reacting Si–H distance, so it's mainly another motion, such as a turn, a slide or an approach to the slab.", "rev-vdW-DF2": -0.01, "r²SCAN+rVV10": -0.1, "optB88-vdW": -0.04, "RPBE": 0.55}, {"member": "iPr-dad*, 1 in the cell, or 0.7 a nm² (iPr-dad is 1,4-diisopropyl-1,4-diazabutadiene, C8H16N2)", "note": "The saddle's mode hardly changes the reacting Si–H distance, so it's mainly another motion, such as a turn, a slide or an approach to the slab.", "rev-vdW-DF2": -0.08, "r²SCAN+rVV10": -0.2, "optB88-vdW": -0.12, "RPBE": 0.66}, {"member": "iPr-amd*, 2 in the cell, or 1.3 a nm² (iPr-amd is N,N'-diisopropylacetamidinate, C8H17N2)", "rev-vdW-DF2": 0.42, "r²SCAN+rVV10": 0.33, "optB88-vdW": 0.41, "RPBE": 1.94}, {"member": "PF3*, 2 in the cell, or 1.8 a nm²", "rev-vdW-DF2": 0.16, "r²SCAN+rVV10": 0.07, "optB88-vdW": 0.13, "RPBE": 0.81}, {"member": "Me-amd*, 4 in the cell, or 2.7 a nm² (Me-amd is N,N'-dimethylacetamidinate, C4H9N2)", "note": "Its own record lists doubts. ", "r²SCAN+rVV10": -0.41, "optB88-vdW": -0.84, "RPBE": 0.78}, {"member": "(EtCp)*, 5 in the cell, or 3.4 a nm² (EtCp is ethylcyclopentadienyl, C7H9)", "note": "The reactants are still whole on both sides of this saddle, so it only changes how they're bound. Its own record lists doubts. ", "r²SCAN+rVV10": 0.66, "optB88-vdW": 0.17, "RPBE": 1.07}, {"member": "acac*, 5 in the cell, or 3.4 a nm² (acac is acetylacetonate, C5H7O2)", "note": "Its own record lists doubts. ", "r²SCAN+rVV10": 1.73, "optB88-vdW": 0.6, "RPBE": 2.24}, {"member": "CO*, 4 in the cell, or 3.6 a nm²", "rev-vdW-DF2": 0.36, "r²SCAN+rVV10": 0.28, "optB88-vdW": 0.34, "RPBE": 1.21}, {"member": "(Cp)*, 6 in the cell, or 4.0 a nm² (Cp is cyclopentadienyl, C5H5)", "note": "Its own record lists doubts. ", "r²SCAN+rVV10": 0.67, "optB88-vdW": 0.48, "RPBE": 1.99}, {"member": "Co*, 6 in the cell, or 5.4 a nm²", "note": "Its own record lists doubts.", "rev-vdW-DF2": -2.4, "r²SCAN+rVV10": -2.44, "optB88-vdW": -2.28, "RPBE": -1.39}, {"member": "SiCl*, 6 in the cell, or 5.4 a nm²", "rev-vdW-DF2": 0.24, "r²SCAN+rVV10": 0.19, "optB88-vdW": 0.2, "RPBE": 1.34}, {"member": "Si*, 18 in the cell, or 16.1 a nm²", "rev-vdW-DF2": 0.28, "r²SCAN+rVV10": 0.23, "optB88-vdW": 0.28, "RPBE": 0.93}]}]}